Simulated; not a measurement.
{"material": "amorphous SiO₂/largely crystalline HfO₂ with an oxide layer of 50% Li and 50% Mg", "family": "dipole layers between amorphous silica and largely crystalline hafnia", "design": {"dopant": "Li", "codopant": "Mg", "share": 50}, "added_cations_1e14_per_cm2": {"Li": 3.63, "Mg": 3.63}, "method": "Learned potentials made this structure. NEP89 quenched the two films, and PET-MAD relaxed them, and then, with every mass set to 25 u, melted the middle of the stack at 5000 K, held it at 3200 K for 4.5 ps, cooled it to 1400 K in 9 ps and then to 100 K, and relaxed it. r²SCAN at 500 eV (PAW, Γ point, dipole correction) then relaxed it for up to 12 steps, towards 0.12 eV/Å. Atoms tagged 0 stayed where the potentials put them, and those tagged 2 moved as one body. The undoped stacks' and crystalline oxides' values were calculated beforehand in the DFT code, with the same PAW files. A threshold shift is the vacuum step of a blank, which is the same stack with a layer of HfO₂, less this stack's.", "check_against_measurements": "This method missed its check: for six elements, differences between mean shifts were 0.32 V off, where 0.25 was allowed and predicting no change gives 0.44. That supports a large change's direction, and not its size. The other quantities are unchecked. No measured shift was compared for Li.", "limits": "There is no silicon channel, gate metal or fixed charge, and the layer was put at the interface by hand. The potentials have no explicit long-range electrostatics. PET-MAD's energies favour large dipoles more than r²SCAN's do, so it probably exaggerates differences between layers. The slab's free faces can set its gap. The melt's height is fixed by an assumed volume for each oxide, which the added thickness mostly repeats.", "note": "This is one small glass. Its step scatters from glass to glass by 0.6 to 1.2 V, depending on the layer, so only the mean of many is a prediction. A state's shares are as the DFT code divides it among the atoms, and another division would give other shares.", "zero_of_the_shifts": "The blank only adds HfO₂ to HfO₂, which should shift nothing, yet its vacuum step lies 0.26 ± 0.05 V from that of the stack with no layer, for an unknown cause. So the zero of these shifts is unsure by about that much, and those from the blank were mostly more negative than the measured ones.", "threshold_shift_of_all_cells_V": {"mean": -0.678, "standard_error": 0.085, "cells": 128, "mean_from_the_stack_with_no_layer": -0.414}, "r2SCAN": {"vacuum_step_hafnia_less_silica_eV": -0.844, "slab_gap_eV": 4.024, "highest_filled_state_shares": {"Si": 0.0, "O": 0.94, "Hf": 0.04, "Li": 0.0, "Mg": 0.01}, "lowest_empty_state_shares": {"Si": 0.01, "O": 0.46, "Hf": 0.51, "Li": 0.0, "Mg": 0.02}, "threshold_shift_V": -0.94, "largest_force_left_eV_per_angstrom": 0.059, "dopants": {"Li": {"effective_coordination_number": 3.11, "oxygen_bond_angstrom": 1.962, "share_of_its_oxygens_on_Si": 0.58, "share_of_its_oxygens_on_Hf": 0.58}, "Mg": {"effective_coordination_number": 4.2, "oxygen_bond_angstrom": 2.025, "share_of_its_oxygens_on_Si": 0.31, "share_of_its_oxygens_on_Hf": 0.81}}, "Si_O_Si_bridges": 40, "oxygens_on_one_Si": 16, "O_O_bonds": 0}, "structure_from_the_learned_potentials": {"cell_angstrom": [10.5, 10.5, 28.0], "elements": "Si Si Si O O Si O Si O O O O O Si O Si O Si O O O Si O O Si O O O O O Si Si Si O Si Si O Si O O O O Si O Si O O O O O Si Si O O O Si Si O O O Si O O Si O O O O O O O O O O Hf O Hf Hf Hf O O Hf O O O O O O Hf Hf O Hf Hf O O Hf Hf O O Hf Hf Hf O O O Hf O Hf O Hf Hf O O O O O Hf O O Hf O O O O O O O O O O Hf O O O O O Hf O O Hf O O O Hf Li Mg Li O Li O O O O Mg O Li Mg Mg", "tags": "01111111100001010101110111110010001100111110011111000000000100001001011121112222112112211221212212122121211122121112112211112121121122212122222111111111111111", "positions_angstrom": [[6.223, 4.49, 6.624], [5.439, 4.414, 9.45], [8.953, 2.325, 10.986], [1.971, 4.152, 16.221], [9.28, 9.462, 11.868], [2.506, 5.388, 9.817], [1.15, 4.88, 9.159], [9.201, 7.854, 11.628], [9.388, 7.161, 13.059], [4.187, 0.811, 5.973], [7.568, 8.087, 6.075], [6.368, 3.982, 8.151], [7.666, 4.291, 5.876], [5.185, 8.855, 14.045], [9.73, 7.758, 7.556], [6.254, 3.254, 12.101], [4.166, 2.169, 8.167], [9.618, 0.103, 12.96], [9.373, 4.705, 7.81], [7.891, 3.084, 11.952], [5.872, 4.611, 12.85], [5.278, 9.788, 11.196], [4.89, 8.663, 6.428], [2.75, 2.79, 13.527], [0.468, 3.473, 16.452], [6.024, 5.789, 10.079], [7.79, 7.491, 10.88], [6.814, 10.145, 10.864], [3.679, 10.112, 8.266], [10.27, 10.38, 7.283], [7.459, 0.112, 9.437], [9.988, 9.17, 8.297], [6.169, 7.696, 6.884], [6.127, 0.39, 8.448], [6.431, 7.334, 10.034], [2.479, 5.625, 15.613], [9.416, 6.224, 5.526], [9.2, 7.764, 6.021], [9.805, 3.456, 10.226], [2.515, 5.136, 11.422], [7.744, 3.023, 18.179], [10.417, 7.446, 10.614], [1.368, 8.129, 10.216], [8.571, 9.499, 8.974], [10.389, 3.931, 8.823], [4.768, 9.762, 12.717], [8.263, 1.468, 9.799], [5.617, 3.258, 10.584], [3.861, 4.759, 9.153], [9.557, 0.221, 17.024], [9.216, 4.729, 6.18], [3.746, 9.859, 6.646], [6.428, 7.874, 8.507], [5.076, 3.48, 6.018], [2.205, 9.547, 6.106], [0.645, 10.102, 5.95], [0.906, 2.618, 6.281], [0.977, 9.071, 8.917], [0.717, 1.18, 5.478], [5.781, 1.992, 12.99], [3.995, 2.358, 6.547], [5.842, 6.102, 6.585], [2.51, 2.918, 6.155], [4.596, 0.791, 8.929], [4.413, 0.503, 10.515], [0.59, 2.769, 7.901], [10.373, 3.712, 5.604], [2.479, 7.011, 9.658], [10.183, 8.895, 5.255], [6.277, 9.751, 14.837], [5.598, 7.356, 13.688], [3.663, 5.114, 14.608], [9.725, 4.679, 20.923], [9.767, 4.559, 16.231], [5.802, 5.562, 14.573], [9.828, 7.18, 16.404], [0.976, 0.544, 21.216], [6.225, 8.453, 22.313], [2.721, 3.206, 22.315], [6.225, 9.927, 20.923], [8.015, 2.704, 15.334], [9.631, 1.481, 18.506], [6.224, 1.954, 20.73], [0.219, 3.084, 18.0], [6.453, 0.774, 16.872], [4.473, 1.91, 22.688], [0.974, 1.915, 22.688], [9.922, 1.499, 12.021], [6.285, 1.69, 18.627], [9.724, 3.208, 22.315], [2.726, 9.929, 20.929], [9.902, 7.393, 18.408], [6.221, 3.205, 22.315], [0.813, 0.674, 19.169], [0.974, 7.163, 22.689], [9.728, 8.457, 22.317], [4.633, 9.975, 16.506], [2.725, 1.957, 20.73], [0.899, 5.949, 19.032], [4.474, 0.543, 21.215], [4.472, 5.791, 21.208], [7.609, 4.255, 16.547], [6.228, 7.203, 20.726], [4.544, 1.183, 15.248], [7.97, 1.91, 22.686], [9.73, 6.09, 14.691], [0.391, 10.236, 13.875], [2.458, 10.226, 18.563], [7.975, 7.16, 22.682], [0.974, 5.796, 21.212], [6.462, 7.077, 18.411], [0.97, 4.357, 22.741], [7.822, 5.422, 14.732], [2.444, 0.175, 16.696], [4.567, 6.218, 19.078], [4.473, 4.351, 22.736], [1.858, 4.426, 13.143], [5.736, 3.658, 15.675], [9.73, 1.959, 20.731], [2.725, 8.455, 22.315], [0.363, 2.252, 15.433], [8.406, 0.7, 13.844], [6.062, 8.687, 17.275], [7.836, 0.571, 19.118], [7.973, 4.352, 22.737], [8.208, 5.842, 18.906], [9.727, 9.929, 20.928], [1.164, 8.539, 18.577], [1.389, 6.095, 14.506], [6.224, 4.676, 20.923], [2.733, 7.056, 18.62], [10.408, 4.306, 13.461], [4.476, 7.158, 22.682], [2.723, 7.206, 20.728], [9.735, 7.209, 20.729], [4.437, 0.742, 18.887], [7.973, 5.791, 21.21], [2.888, 6.629, 16.711], [2.721, 4.679, 20.926], [7.974, 0.541, 21.215], [4.476, 9.6, 22.74], [7.973, 9.601, 22.741], [0.977, 9.605, 22.745], [6.598, 1.377, 14.798], [3.953, 1.286, 13.237], [7.787, 9.746, 17.302], [9.871, 4.563, 18.973], [5.178, 8.214, 10.712], [3.536, 7.45, 11.358], [6.355, 5.912, 16.754], [3.879, 8.878, 14.997], [2.117, 8.711, 11.491], [8.204, 8.353, 18.576], [9.452, 2.652, 14.013], [3.726, 8.756, 18.161], [1.798, 9.188, 13.215], [3.86, 3.018, 15.175], [0.627, 0.338, 15.744]]}, "structure_after_r2SCAN": {"cell_angstrom": [10.5, 10.5, 28.0], "elements": "Si Si Si O O Si O Si O O O O O Si O Si O Si O O O Si O O Si O O O O O Si Si Si O Si Si O Si O O O O Si O Si O O O O O Si Si O O O Si Si O O O Si O O Si O O O O O O O O O O Hf O Hf Hf Hf O O Hf O O O O O O Hf Hf O Hf Hf O O Hf Hf O O Hf Hf Hf O O O Hf O Hf O Hf Hf O O O O O Hf O O Hf O O O O O O O O O O Hf O O O O O Hf O O Hf O O O Hf Li Mg Li O Li O O O O Mg O Li Mg Mg", "tags": "01111111100001010101110111110010001100111110011111000000000100001001011121112222112112211221212212122121211122121112112211112121121122212122222111111111111111", "positions_angstrom": [[6.223, 4.49, 6.624], [5.414, 4.419, 9.429], [8.91, 2.341, 10.962], [1.856, 4.166, 16.215], [9.233, 9.473, 11.812], [2.501, 5.395, 9.804], [1.143, 4.881, 9.153], [9.171, 7.864, 11.59], [9.33, 7.181, 13.024], [4.187, 0.811, 5.973], [7.568, 8.087, 6.075], [6.368, 3.982, 8.151], [7.666, 4.291, 5.876], [5.116, 8.872, 14.031], [9.73, 7.758, 7.556], [6.194, 3.258, 12.062], [4.166, 2.169, 8.167], [9.527, 0.111, 12.92], [9.373, 4.705, 7.81], [7.828, 3.101, 11.899], [5.8, 4.615, 12.807], [5.267, 9.792, 11.186], [4.89, 8.663, 6.428], [2.646, 2.792, 13.471], [0.352, 3.485, 16.441], [5.998, 5.785, 10.068], [7.769, 7.482, 10.852], [6.803, 10.154, 10.857], [3.679, 10.112, 8.266], [10.27, 10.38, 7.283], [7.456, 0.112, 9.433], [9.988, 9.17, 8.297], [6.169, 7.696, 6.884], [6.127, 0.39, 8.448], [6.403, 7.328, 10.027], [2.369, 5.616, 15.575], [9.416, 6.224, 5.526], [9.2, 7.764, 6.021], [9.792, 3.461, 10.22], [2.513, 5.136, 11.405], [7.594, 3.017, 18.119], [10.398, 7.444, 10.594], [1.356, 8.128, 10.217], [8.571, 9.499, 8.974], [10.389, 3.931, 8.823], [4.739, 9.774, 12.693], [8.246, 1.483, 9.763], [5.557, 3.25, 10.547], [3.844, 4.772, 9.11], [9.346, 0.237, 16.952], [9.216, 4.729, 6.18], [3.746, 9.859, 6.646], [6.428, 7.874, 8.507], [5.076, 3.48, 6.018], [2.205, 9.547, 6.106], [0.645, 10.102, 5.95], [0.906, 2.618, 6.281], [0.977, 9.071, 8.917], [0.717, 1.18, 5.478], [5.709, 1.996, 12.938], [3.995, 2.358, 6.547], [5.842, 6.102, 6.585], [2.51, 2.918, 6.155], [4.596, 0.791, 8.929], [4.399, 0.505, 10.508], [0.59, 2.769, 7.901], [10.373, 3.712, 5.604], [2.466, 7.017, 9.652], [10.183, 8.895, 5.255], [6.209, 9.762, 14.82], [5.504, 7.366, 13.663], [3.563, 5.089, 14.588], [9.5, 4.698, 20.843], [9.662, 4.577, 16.192], [5.7, 5.568, 14.527], [9.675, 7.213, 16.321], [0.751, 0.564, 21.136], [6.0, 8.472, 22.233], [2.496, 3.225, 22.235], [6.0, 9.946, 20.843], [7.94, 2.697, 15.311], [9.409, 1.5, 18.428], [5.999, 1.973, 20.65], [0.055, 3.091, 17.976], [6.255, 0.791, 16.827], [4.248, 1.929, 22.608], [0.75, 1.934, 22.608], [9.865, 1.501, 11.991], [6.087, 1.735, 18.56], [9.5, 3.227, 22.235], [2.501, 9.948, 20.849], [9.713, 7.431, 18.324], [5.997, 3.224, 22.234], [0.587, 0.674, 19.089], [0.75, 7.182, 22.608], [9.503, 8.476, 22.237], [4.443, 10.012, 16.47], [2.5, 1.976, 20.65], [0.683, 5.978, 18.95], [4.25, 0.562, 21.134], [4.247, 5.81, 21.128], [7.501, 4.262, 16.497], [6.003, 7.222, 20.646], [4.407, 1.177, 15.152], [7.746, 1.929, 22.606], [9.623, 6.095, 14.642], [0.28, 10.232, 13.85], [2.253, 10.263, 18.502], [7.751, 7.179, 22.602], [0.749, 5.815, 21.132], [6.252, 7.066, 18.328], [0.746, 4.376, 22.661], [7.718, 5.426, 14.696], [2.286, 0.192, 16.631], [4.347, 6.218, 19.005], [4.248, 4.37, 22.656], [1.77, 4.428, 13.102], [5.658, 3.595, 15.588], [9.506, 1.978, 20.651], [2.5, 8.474, 22.235], [0.262, 2.261, 15.423], [8.298, 0.713, 13.774], [5.839, 8.673, 17.21], [7.616, 0.585, 19.046], [7.748, 4.371, 22.657], [7.989, 5.839, 18.806], [9.502, 9.948, 20.848], [0.956, 8.57, 18.485], [1.288, 6.082, 14.462], [5.999, 4.696, 20.843], [2.526, 7.087, 18.547], [10.32, 4.292, 13.414], [4.251, 7.177, 22.602], [2.498, 7.225, 20.648], [9.51, 7.228, 20.649], [4.241, 0.778, 18.797], [7.748, 5.81, 21.13], [2.749, 6.666, 16.643], [2.497, 4.698, 20.846], [7.75, 0.56, 21.135], [4.252, 9.619, 22.66], [7.748, 9.62, 22.66], [0.752, 9.624, 22.665], [6.491, 1.401, 14.765], [3.865, 1.295, 13.168], [7.571, 9.743, 17.208], [9.685, 4.599, 18.901], [5.162, 8.219, 10.7], [3.518, 7.456, 11.401], [6.162, 5.878, 16.672], [3.772, 8.898, 14.931], [2.088, 8.703, 11.505], [7.992, 8.349, 18.48], [9.377, 2.651, 13.994], [3.521, 8.786, 18.142], [1.724, 9.203, 13.232], [3.755, 3.01, 15.119], [0.458, 0.338, 15.713]]}, "run_times": ["melt and quench of 2 cells with the learned potential PET-MAD, 64 runs (158 atoms): 2,810 to 4,881 s each on 4 vCPUs (AMD EPYC, Intel Xeon).", "r²SCAN relaxation, 128 runs (158 atoms): 86 to 916 s each on 16 vCPUs (AMD EPYC, Intel Xeon).", "HSE06 single point, 4 runs (158 atoms): 367 to 1,049 s each on 16 vCPUs (AMD EPYC, Intel Xeon)."]}